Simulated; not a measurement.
{"formula": "Mg12Pd5Ga2", "space_group": "C2/m", "property": "relaxed structure and formation energy", "method": {"name": "r²SCAN", "program": "dft", "known_error": "On alloys and other crystals with few anions or none in our tests, it missed measured formation enthalpies by 0.05 eV per atom and volumes by 1.5% on average. Its competing phases and elements may have used any of our builds. Put on one zero, their energies agreed within 0.13 meV per atom in nine of ten, but about one magnetic run in fifty ended in another state."}, "notes": ["A learned potential took the relaxation's first steps, and DFT finished it. No distortion of lower symmetry was looked for, except any that an order of spins or orbitals brings, so the crystal may be unstable against one.", "The hull is built from a list of measured and predicted phases of these elements, in the same method. Most of those were relaxed by a learned potential and then loosely by DFT, which in a few left the potential's cell as it was.", "In our tests the cohesive energies of 22 transition metals missed by 0.4 eV per atom on average, and a compound carries its elements' errors in proportion.", "The states at the Fermi level are averaged over about 0.1 eV.", "A label such as Mg1 counts that element's sites, in the structure's order.", "The formation energy is relative to hcp Mg, fcc Pd (ferromagnetic in r²SCAN, unlike the real metal; the moments lower that metal by about 10 meV per Pd atom) and α-Ga.", "Our list of phases has no other structure of this formula, so none was compared."], "values": {"formation_energy_eV_per_atom": -0.417, "energy_above_hull_meV_per_atom": 61, "cohesive_energy_eV_per_atom": 2.88, "band_gap_eV": 0.0, "states_at_fermi_level_per_eV_per_atom": 0.32, "unenhanced_sommerfeld_coefficient_mJ_per_K2_per_mol_of_atoms": 0.75, "density_g_per_cm3": 4.51, "volume_Å3_per_atom": 18.65, "magnetic_order": "none", "dimensions_of_bonding": 3, "is_polar": false, "nearest_neighbours_Å": {"Pd–Ga": 2.53, "Mg–Pd": 2.65, "Pd–Pd": 2.75}, "neighbours": {"Mg1": "2 Pd at 2.66 and 2.95 Å, 2 Ga at 2.88 Å and 6 Mg at 2.94 to 3.21 Å", "Mg2": "3 Pd (1 at 2.65, 1 at 2.73 and 1 at 2.75 Å), 2 Ga at 3.07 Å and 7 Mg at 3.12 to 3.32 Å", "Mg3": "4 Pd at 2.66 to 2.88 Å, 1 Ga at 2.90 Å and 8 Mg at 2.94 to 3.32 Å", "Mg4": "3 Pd (1 at 2.69, 1 at 2.85 and 1 at 2.98 Å), 1 Ga at 2.79 Å and 6 Mg at 2.96 to 3.30 Å", "Pd1": "2 Pd at 2.75 Å and 10 Mg (4 at 2.85, 2 at 2.95 and 4 at 2.98 Å) [icosahedron]", "Pd2": "8 Mg at 2.65 to 2.86 Å and 2 Pd at 2.75 and 2.86 Å", "Pd3": "2 Ga at 2.53 Å, 6 Mg at 2.69 to 2.88 Å and 2 Pd at 2.86 and 2.99 Å", "Ga": "2 Pd at 2.53 Å (73° apart) and 8 Mg at 2.79 to 3.07 Å"}, "lowest_mixture_of_other_formulas": [{"formula": "Mg3Pd2Ga", "space_group": "Fd-3m", "share_of_atoms": 0.478, "formation_energy_eV_per_atom": -0.602, "structure_is_by_analogy": true}, {"formula": "Mg26Pd7", "space_group": "Fm-3", "share_of_atoms": 0.368, "formation_energy_eV_per_atom": -0.366, "structure_is_by_analogy": true}, {"formula": "Mg4PdGa", "space_group": "I422", "share_of_atoms": 0.153, "formation_energy_eV_per_atom": -0.362, "structure_is_from": "Alexandria"}], "energy_above_that_mixture_meV_per_atom": 61}, "structure": {"cell": {"a": 11.06, "b": 8.975, "c": 7.251, "beta": 100.08}, "sites": [["Mg", "4i", 0.1096, 0, 0.6578], ["Mg", "4i", 0.4036, 0, 0.7559], ["Mg", "8j", 0.11, 0.2662, 0.8935], ["Mg", "8j", 0.1715, 0.1647, 0.2925], ["Pd", "2a", 0, 0, 0], ["Pd", "4i", 0.2482, 0, 0.9965], ["Pd", "4i", 0.3772, 0, 0.3749], ["Ga", "4h", 0, 0.273, 0.5]], "relaxed_in": "r²SCAN", "before_relaxation": {"source": "a calculated one from the Alexandria database", "space_group": "C2/m", "cell": {"a": 11.225, "b": 8.965, "c": 7.299, "beta": 99.92}, "sites": [["Mg", "4i", 0.1095, 0, 0.6568], ["Mg", "4i", 0.402, 0, 0.7532], ["Mg", "8j", 0.1081, 0.2676, 0.8944], ["Mg", "8j", 0.1725, 0.1653, 0.2912], ["Pd", "2a", 0, 0, 0], ["Pd", "4i", 0.247, 0, 0.9943], ["Pd", "4i", 0.3778, 0, 0.3724], ["Ga", "4h", 0, 0.2701, 0.5]]}}, "notes_on_the_results": {"notes": ["No moments survive from a start with parallel spins."]}, "run_times": {"relaxation_and_ground_state": ["The learned potential PET-MAD, first guess at the structure, which DFT may not use (19 atoms): 11 s on 4 vCPUs (AMD EPYC).", "r²SCAN single point (19 atoms, 32 k-points, spin-polarised): 15 s on 4 vCPUs (AMD EPYC).", "r²SCAN single point, 3 runs (19 atoms): from 14 s (108 k-points, light settings) to 30 s (288 k-points) on 16 vCPUs (Intel Xeon), summing to 59 s.", "r²SCAN relaxation (19 atoms, 135 k-points, 5 steps): 15 s on 16 vCPUs (AMD EPYC).", "r²SCAN single point with band energies (19 atoms, 147 k-points, bands at 191 k-points): 51 s on 16 vCPUs (Intel Xeon).", "Together these used 35 vCPU-minutes."]}}